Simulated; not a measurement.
{"formula": "FeTi3Sn2(PO4)6", "space_group": "P1", "property": "band gap and magnetic moments under pressure", "method": {"name": "r²SCAN+U (U = 2.5 eV on Fe and 1.4 eV on Ti), from cells of slightly less and more volume with the shape and atoms relaxed, at 0 K", "program": "dft", "known_error": "In our tests of r²SCAN on nine mostly stiff crystals without moments, the gap's dE/d ln V was on average 1.0 eV from the measured one and its dE/dP 7 meV per GPa, though a soft crystal's error per GPa can be many times that, and those tests say nothing of a magnet's slopes."}, "notes": ["The slopes leave out spin–orbit coupling, which can change them.", "The remaining notes are on the crystal's structure and ground state.", "In our tests on oxides, the gap in r²SCAN with a U missed measured ones by 0.5 eV on average, and was about as often too wide as too narrow.", "r²SCAN+U can choose the wrong magnetic order, or give one to a crystal that really has none.", "With a U, an order of the d orbitals can distort a crystal far more than it really does."], "caution": "The crystal's structure or ground state is in some doubt; see the notes after the results.", "structure": {"cell": {"a": 8.374, "b": 8.376, "c": 9.143, "alpha": 90.04, "beta": 117.13, "gamma": 119.96}, "sites": [["Fe", "1a", 0, 0, 0], ["Ti", "1a", 0.0244, 0.5127, 0.5374], ["Ti", "1a", 0.6107, 0.3056, 0.9181], ["Ti", "1a", 0.6307, 0.8163, 0.4467], ["Sn", "1a", 0.2641, 0.1332, 0.3976], ["Sn", "1a", 0.3534, 0.6774, 0.029], ["P", "1a", 0.1038, 0.4172, 0.2267], ["P", "1a", 0.1111, 0.2061, 0.733], ["P", "1a", 0.5246, 0.9062, 0.7315], ["P", "1a", 0.5404, 0.1235, 0.2286], ["P", "1a", 0.8099, 0.6882, 0.2271], ["P", "1a", 0.8231, 0.619, 0.732], ["O", "1a", 0.0037, 0.8024, 0.8784], ["O", "1a", 0.0697, 0.2033, 0.8771], ["O", "1a", 0.0732, 0.2189, 0.2056], ["O", "1a", 0.1226, 0.4769, 0.3932], ["O", "1a", 0.1492, 0.3889, 0.6796], ["O", "1a", 0.2884, 0.7614, 0.6778], ["O", "1a", 0.307, 0.1973, 0.7811], ["O", "1a", 0.3255, 0.571, 0.2466], ["O", "1a", 0.3526, 0.134, 0.2082], ["O", "1a", 0.4916, 0.9212, 0.2475], ["O", "1a", 0.5366, 0.8866, 0.5662], ["O", "1a", 0.5582, 0.1425, 0.0705], ["O", "1a", 0.58, 0.1105, 0.7791], ["O", "1a", 0.6529, 0.5133, 0.0686], ["O", "1a", 0.6648, 0.4687, 0.7775], ["O", "1a", 0.6712, 0.8683, 0.8753], ["O", "1a", 0.6763, 0.7564, 0.2475], ["O", "1a", 0.6805, 0.6532, 0.5678], ["O", "1a", 0.7479, 0.2698, 0.3948], ["O", "1a", 0.9143, 0.0292, 0.5682], ["O", "1a", 0.9146, 0.6453, 0.3926], ["O", "1a", 0.9172, 0.5303, 0.6791], ["O", "1a", 0.9271, 0.4163, 0.0689], ["O", "1a", 0.9876, 0.8561, 0.2067]], "relaxed_in": "r²SCAN+U (U = 2.5 eV on Fe and 1.4 eV on Ti)", "starting_structure": "a calculated one from the Materials Project"}, "values": {"gap_slope_with_pressure_meV_per_GPa": 34.8, "gap_slope_with_log_volume_eV": -1.71, "least_direct_gap_slope_with_log_volume_eV": -1.84, "log_moment_slope_with_log_volume": 0.05, "hydrostatic_bulk_modulus_GPa": 49.2}, "ground_state": {"method": "r²SCAN+U", "program": "dft", "energy_above_hull_meV_per_atom": 5, "band_gap_eV": 1.08, "band_gap_with_spin_orbit_eV": 1.08, "magnetic_order": "ferromagnetic", "kind_of_order_is_decided_in_this_method": false}, "notes_on_the_results": {"notes": ["With 2% less and more volume (steps of 0.02 in ln V), and the shape and atoms relaxed, in the same magnetic order, the pressure changes by +0.99 and −0.98 GPa, which is a bulk modulus of 49.2 GPa. Each 1% of volume changes a by 0.44%, b by 0.43% and c by 0.22%, and the angles too.", "The r²SCAN+U gap changes by +34 meV when squeezed and by −34 meV when stretched, so dE/d ln V is −1.71 eV and dE/dP is 34.8 meV per GPa.", "The least direct gap changes by +37 meV when squeezed and by −36 meV when stretched, so its dE/d ln V is −1.84 eV and its dE/dP is 37.3 meV per GPa.", "The integral of the spin density's size, which is 0.11 μB per atom, changes by −0.09% when squeezed and by +0.11% when stretched, so d ln m/d ln V is 0.05. The net moment doesn't change.", "The remaining notes are on the crystal's structure and ground state.", "The crystal's structure is within 0.1 Å of space group R3.", "The crystal's relaxation began in space group R3 with 36 atoms in the primitive cell, and didn't keep that symmetry.", "The magnetic order is undecided, since the lowest states are too close to rank with confidence. The spins lie 8.4 Å or more apart and hardly couple, so they would be paramagnetic at all but the lowest temperatures."]}, "run_times": {"this_property": ["r²SCAN+U relaxation in a fixed cell, 11 runs (36 atoms, 100 k-points, spin-polarised): from 3.0 min (1 step) to 20 min (10 steps) on 16 vCPUs (AMD EPYC), summing to 1.9 h.", "r²SCAN+U single point with band energies, 3 runs (36 atoms, 100 k-points, bands at 51 k-points, spin-polarised): 2.1 to 3.4 min each on 16 vCPUs (AMD EPYC), summing to 8.2 min.", "Together these used 33 vCPU-hours."]}}